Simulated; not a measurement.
{"reaction": "[La(H₃SiO₄)(H₂O)₇]²⁺ ⇌ [La(H₃SiO₄)(OH)(H₂O)₆]⁺ + H⁺", "what": "Loss of a proton from La(III) with 1 × silicate, at a net charge of +2", "ligand": {"name": "silicate", "as_a_neutral_molecule": "H₄SiO₄", "SMILES_without_its_movable_protons,_and_with_its_donors_numbered": "[O-:1][Si]([O-:2])([O-:3])[O-:4]"}, "about": "An equilibrium in water at 25 °C and infinite dilution, of the sort that decides what wet etches, cleans and polishes dissolve and keep in solution. A complex here has one central atom, and is given in its lowest form found, with whatever number of bound waters that has. Ions and ligands are crossed to fill series, so many of these species would really precipitate, polymerise or react further, or form too slowly to be seen, and none of that is considered.", "series": ["Loss of a proton from M(III) with 1 × silicate, at a net charge of +2", "Loss of a proton from La(III) with 1 × L, at a net charge of +2", "Loss of a proton from La(III) with n × silicate, at a net charge of +3 − n", "Loss of a proton from La(III) with 1 × silicate, at a net charge of q"], "method": {"solvent": "There are two models of the water, both inside a continuum. The fuller one gives each solute 12 explicit outer waters, beyond any that are bound to its centre. The other has no outer waters. The continuum has no hydrogen bonds, and hydrates small or highly charged ions too weakly, so without outer waters a reaction that neutralises charge is often too favourable by many powers of ten.", "structures": "The learned potential OrbMol-v2, with a cheap continuum and corrections from DFT, searched the number of bound waters, the donors, the protons' places, the shape and the conformation. The lowest forms were then relaxed in B3LYP-D4 by PySCF, in C-PCM water with SMD's radii, with def2-SVP on H to F, def2-TZVP on heavier atoms (less the main groups' f functions), and diffuse functions on N, chalcogens and halogens. They were ranked by their free energy in ωB97M-V, the main method, less 8 kJ/mol for each bound water, which is our estimate of its gain from outer waters. The lowest was given outer waters, as were any close second and any likely form with one or two more bound waters, which may last only among outer ones. The lowest of those was then taken, by that method and the potential's vibrations, or by DFT's own where those were in doubt. It's used in every method. The model with no outer waters uses the form from which that cluster was begun, which needn't be its own lowest. Except under its clusters, a species is described below as it is with no outer waters.", "outer_waters": "The learned potential searched about 250 arrangements of the outer waters on that form, and B3LYP-D4 relaxed the whole of the likeliest cluster in which the solute keeps its protons and ligands. Its vibrations are from one-sided differences of DFT's forces, less the potential's estimate of their anharmonic error. A solute X has the chemical potential of X(H₂O)₁₂, less that of (H₂O)₁₂ at a twelfth of the liquid's concentration. One minimum so stands for the liquid's many arrangements. Bound waters may come off as it relaxes, which leaves more than 12 outer ones, and those further ones are subtracted at water's own chemical potential. The solute's conformation isn't searched again among the waters, so it may keep an inner hydrogen bond that they would really open. A free ligand, or an ion with only water's ligands, usually has the mean of two or three independent searches. Any CCSD(T) value with outer waters is ωB97M-V's, plus what CCSD(T) changes in the reaction without them, in which each proton is for this counted as H₃O⁺ less H₂O. There is none if a species has another form among the waters.", "free_energies": "All methods share the terms for nuclear motion: a rigid rotor with B3LYP-D4's unscaled harmonic vibrations, from differences of its forces, with Grimme's free-rotor entropy for modes under about 100 cm⁻¹. Small imaginary wavenumbers, which waters' nearly free turns often give, count as real. The terms include the spin's multiplicity and the symmetry number, which for a complex and its clusters is that of its donors on the nearest ideal polyhedron, halved if it's chiral and its ligand isn't. A linear complex has the whole molecule's, if that is larger. Other forms, conformers and orbital degeneracy aren't counted. Solutes are at 1 mol/L, and water is the pure liquid.", "stand_ins": "So it searched again, with a closed-shell element standing in for the centre, for the forms and outer waters of [La(H₃SiO₄)(H₂O)₇]²⁺, and for the forms and outer waters of [La(H₃SiO₄)(OH)(H₂O)₆]⁺. DFT relaxed both results with the real element, and the second was taken if it was clearly lower or a new form.", "energies": "Final energies are single points by PySCF, in the def2-TZVPD basis with density fitting, in SMD's continuum of water at 25 °C, with SMD18's radii for Br and I and at least 2 Å for each metal. Elements past Kr have def2's scalar-relativistic core potentials, and there is no other relativity, no spin–orbit coupling and no counterpoise correction. The second continuum is C-PCM, with 1.2 times the van der Waals radii (1.32 Å for H, and at least 2.4 Å for metals) and no surface tensions. The values in a vacuum are on the same structures. There most ions with two or more negative charges don't bind their last electrons, which only the basis holds in.", "water": "With outer waters, a water molecule's chemical potential is the step from (H₂O)₁₂ to (H₂O)₁₃, by the means of about 16 searches of each. Without them, it's that of one molecule in the continuum, at 55.34 mol/L.", "protons": "With outer waters, the proton's chemical potential is calculated, as the step from (H₂O)₁₂ to H⁺(H₂O)₁₂. Without them it isn't calculated: its hydration free energy is −1112.5 kJ/mol, which Tissandier and colleagues derived from measurements (as given by Kelly, Cramer and Truhlar, J. Phys. Chem. B 111, 408).", "properties": "Charges, spins and Wiberg's bond orders are of ωB97M-V's orbitals in SMD, in intrinsic atomic orbitals that are built on the free atoms' Hartree–Fock orbitals. The frontier levels are that calculation's too, where the lowest empty one is often a diffuse state, and the dipole is about the centre of mass.", "tests": "Of 464 species that were searched again with twice the starts, 13 came out over 14 kJ/mol lower with outer waters, which is 2.5 powers of ten in a constant, and 13 as much higher. The largest fall was 25 kJ/mol. Of 925 searches of outer waters on ions that had several, 1 ended over 25 kJ/mol above their middle one, or the lower of two. Such a stray is left out, but wouldn't be noticed in a complex with a ligand, which nearly always has only one. In 189 reactions with no outer waters, ωB97M-V/def2-QZVPPD was 2.9 kJ/mol from the main method on average (4.2% of their free energies' mean size). In 189 reactions with no outer waters, ωB97M-V by Psi4 was 0.9 kJ/mol from the main method on average (1.3% of their free energies' mean size).", "runs": "The runs below include those on rival forms, whose warnings needn't apply to the forms that are used."}, "results": [{"model": "with 12 outer waters", "equation": "[La(H₃SiO₄)(H₂O)₇]²⁺ ⇌ [La(H₃SiO₄)(OH)(H₂O)₆]⁺ + H⁺", "known_error": "Against 183 pKa values of complexes and oxoacids that were measured, or follow from measured constants, ωB97M-V's values with 12 outer waters were 1.6 powers of ten off on average (26% of their mean size), with a mean error of −0.3. The other methods' average misses were: PBE0-D3(BJ) 2.2, r²SCAN-D4 2.6, CCSD(T) 2.1 (on 81). Between like-charged cases that differ only in the ion or the ligand, the 1548 changes were off by 55% of their measured mean size, and 90% of the 1221 of a power of ten or more had the right sign. Within one oxidation state, the 563 changes were off by 80% of their measured mean size, and 85% of the 362 of a power of ten or more had the right sign. The check of ωB97M-V, whose marks were 2 powers of ten, 50% and 85%, was missed. For the 27 with this case's charges, the mean error was −0.4, with a standard deviation of 1.6. For the 2 with this ligand, the mean error was +1.0. Too few have this ion to give an error for those.", "scatter": "Independent searches of one solute's outer waters scatter by about 6 kJ/mol, which here is a standard deviation of about 1.4 in the value.", "pKa": {"ωB97M-V": 9.1, "PBE0-D3(BJ)": 7.1, "r²SCAN-D4": 6.3}, "agreement": "The 3 methods agree in sign, and span 2.8, or 31% of ωB97M-V's value. They share the structures and the model of the water, whose errors aren't in that spread."}, {"model": "with no outer waters", "equation": "[La(H₃SiO₄)(H₂O)₇]²⁺ ⇌ [La(H₃SiO₄)(OH)(H₂O)₆]⁺ + H⁺", "known_error": "Against 184 pKa values of complexes and oxoacids that were measured, or follow from measured constants, ωB97M-V's values with no outer waters were 3.7 powers of ten off on average (61% of their mean size), with a mean error of −1.6. The other methods' average misses were: PBE0-D3(BJ) 3.7, r²SCAN-D4 3.6, LC-ωPBE-D3(BJ) 3.8, CCSD(T) 4.3 (on 98). Between like-charged cases that differ only in the ion or the ligand, the 1583 changes were off by 91% of their measured mean size, and 87% of the 1256 of a power of ten or more had the right sign. Within one oxidation state, the 564 changes were off by 118% of their measured mean size, and 85% of the 363 of a power of ten or more had the right sign. The check of ωB97M-V, whose marks were 2 powers of ten, 50% and 85%, was missed. For the 27 with this case's charges, the mean error was −3.1, with a standard deviation of 2.6. For the 2 with this ligand, the mean error was +2.7. Too few have this ion to give an error for those.", "pKa": {"ωB97M-V": 9.7, "PBE0-D3(BJ)": 11.6, "r²SCAN-D4": 9.9, "LC-ωPBE-D3(BJ)": 12.4}, "agreement": "The 4 methods agree in sign, and span 2.7, or 28% of ωB97M-V's value. They share the structures and the model of the water, whose errors aren't in that spread.", "in_another_continuum": {"ωB97M-V in C-PCM": 6.4}}], "free_energy's_parts_kJ_per_mol": {"ωB97M-V energy in a vacuum": 786.9, "ωB97M-V SMD solvation": 430.3, "the protons' cited hydration": -1112.5, "B3LYP-D4 nuclear motion, with spin and symmetry": -49.1, "total with no outer waters": 55.6, "ωB97M-V change to the model with outer waters": -3.9, "total with 12 outer waters": 51.8}, "species": [{"species": "[La(H₃SiO₄)(H₂O)₇]²⁺", "spin": "singlet", "coordination_number": 8, "shape": "square antiprismatic", "bonds_to_the_centre": [{"donor": "O of H₃SiO₄", "B3LYP-D4_lengths_Å": [2.398], "ωB97M-V_bond_orders": [0.5]}, {"donor": "H₂O", "B3LYP-D4_lengths_Å": [2.637, 2.647, 2.649, 2.65, 2.659, 2.671, 2.686], "ωB97M-V_bond_orders": [0.26, 0.24, 0.25, 0.25, 0.24, 0.24, 0.23]}], "ωB97M-V_charges_e": {"La": 1.73, "H₃SiO₄": -0.59, "H₂O, on average": 0.12}, "the_ligands'_movable_protons_are_on": {"O": 3}, "most_positive_proton": {"on": "O", "ωB97M-V_charge_e": 0.427, "B3LYP-D4_bond_length_Å": 0.97}, "ωB97M-V_levels_eV": {"highest filled": -10.718, "lowest empty": 0.246}, "ωB97M-V_dipole_D": 18.35, "ωB97M-V_SMD_solvation_energy_kJ_per_mol": -955.4, "B3LYP-D4_zero_point_energy_kJ_per_mol": 557.4, "symmetry_number": 1, "searched": {"relaxations by the learned potential": 1320, "constitutions ranked by DFT": 109, "forms that DFT began to relax": 23}, "other_forms": [{"form": "[La(H₃SiO₄)(H₂O)₈]²⁺", "spin": "singlet", "shape": "capped square antiprismatic", "donors": {"O of H₃SiO₄": 1, "H₂O": 8}, "the_ligands'_movable_protons_are_on": {"O": 3}, "free_energy_above_it_with_no_outer_waters_kJ_per_mol": {"ωB97M-V": 11.7, "PBE0-D3(BJ)": 11.5, "r²SCAN-D4": 6.1, "LC-ωPBE-D3(BJ)": 15.0}}, {"form": "[La(H₃SiO₄)(H₂O)₅]²⁺", "spin": "singlet", "shape": "octahedral", "donors": {"O of H₃SiO₄": 1, "H₂O": 5}, "the_ligands'_movable_protons_are_on": {"O": 3}, "free_energy_above_it_with_no_outer_waters_kJ_per_mol": {"ωB97M-V": 13.9, "PBE0-D3(BJ)": 9.2, "r²SCAN-D4": 15.5, "LC-ωPBE-D3(BJ)": 6.9}}], "B3LYP-D4_harmonic_wavenumbers_cm⁻¹": "18 29 38 46 50 52 64 71 75 83 87 90 92 101 105 107 114 128 139 156 166 190 195 206 211 214 214 216 220 231 242 243 246 248 262 263 275 280 306 313 350 357 358 360 365 381 386 391 410 443 474 670 730 771 791 810 866 892 904 1035 1561 1562 1564 1570 1573 1596 1600 3462 3517 3760 3760 3760 3761 3763 3805 3806 3811 3812 3814 3838 3839 3840 3841 3843", "B3LYP-D4_atoms_Å": "La 0.000 0.000 0.000; O 1.099 0.870 1.946; Si 2.179 0.373 2.988; O 1.568 -1.000 3.703; O 3.603 -0.132 2.288; O 2.653 1.475 4.120; O 0.937 0.903 -2.319; O -2.196 -0.030 1.461; O -2.079 0.362 -1.662; O 2.507 -0.901 -0.205; O -0.046 -2.143 -1.553; O -0.570 2.587 -0.040; O 0.093 -2.091 1.625; H 0.528 -2.875 1.256; H -2.805 -0.276 -1.581; H 1.332 1.789 -2.298; H 0.792 -2.625 -1.631; H -2.415 -0.872 1.890; H 2.977 -0.564 -0.983; H -0.838 2.999 -0.877; H 2.131 -1.498 4.315; H 1.975 2.050 4.505; H 4.308 0.522 2.168; H -0.349 -2.011 -2.466; H 0.085 3.189 0.346; H 0.595 -1.873 2.445; H 3.062 -0.657 0.567; H -1.844 0.359 -2.603; H -3.028 0.289 1.078; H 1.600 0.342 -2.751", "forms_compared_with_outer_waters": {"about": "Each is from its own search, and as DFT left it. Their free energies are by ωB97M-V and the learned potential's vibrations, and are unsure by about 10 kJ/mol. ", "forms": [{"form": "[La(H₃SiO₄)(H₂O)₇]²⁺", "spin": "singlet", "shape": "square antiprismatic", "donors": {"O of H₃SiO₄": 1, "H₂O": 7}, "the_ligands'_movable_protons_are_on": {"O": 3}, "free_energy_kJ_per_mol": 0}, {"form": "[La(H₃SiO₄)(H₂O)₈]²⁺", "spin": "singlet", "shape": "tricapped trigonal prismatic", "donors": {"O of H₃SiO₄": 1, "H₂O": 8}, "the_ligands'_movable_protons_are_on": {"O": 3}, "free_energy_kJ_per_mol": 11}]}, "its_clusters_with_outer_waters": [{"hydrogen_bonds_given_to_the_outer_waters": 13, "hydrogen_bonds_taken_from_them": 6, "ωB97M-V_charge_on_them_e": 0.47, "B3LYP-D4_bonds_to_the_centre_Å": {"O of H₃SiO₄": [2.449], "H₂O": [2.559, 2.63, 2.631, 2.696, 2.698, 2.726, 2.735]}, "ωB97M-V_chemical_potential_less_that_with_no_outer_waters_kJ_per_mol": -6.7}], "the_first_cluster's_B3LYP-D4_atoms_Å": "La 0.000 0.000 0.000; O 1.272 0.788 1.939; Si 2.403 0.187 2.896; O 1.868 -1.226 3.538; O 3.778 -0.181 2.018; O 2.825 1.185 4.135; O 1.288 1.198 -2.043; O -2.059 0.162 1.510; O -2.072 0.349 -1.750; O 2.464 -1.143 -0.233; O -0.216 -2.166 -1.476; O -0.499 2.581 -0.113; O 0.055 -2.108 1.684; H 0.514 -2.843 1.220; H -2.655 -0.424 -1.801; H 1.639 2.079 -1.840; H 0.336 -2.882 -1.101; H -2.396 -0.658 1.937; H 2.836 -1.006 -1.132; H -1.421 2.843 -0.319; H 2.501 -1.902 3.907; H 3.073 2.103 3.883; H 4.323 0.613 1.761; H 0.082 -2.068 -2.410; H -0.227 3.039 0.713; H 0.654 -1.875 2.436; H 3.106 -0.788 0.420; H -1.669 0.446 -2.649; H -2.764 0.852 1.574; H 2.044 0.658 -2.379; O -2.500 -2.319 2.628; H -1.575 -2.428 2.299; H -3.035 -2.923 2.092; O -0.568 0.709 -3.976; H -0.739 1.362 -4.672; H 0.133 1.091 -3.394; O 3.342 3.664 2.980; H 2.400 3.755 2.689; H 3.573 4.489 3.432; O 2.998 -0.725 -2.890; H 3.793 -0.659 -3.439; H 2.307 -1.176 -3.434; O 3.614 -3.060 4.419; H 4.219 -3.028 3.636; H 3.236 -3.952 4.417; O 0.714 -1.700 -4.032; H 0.569 -2.304 -4.776; H 0.210 -0.876 -4.235; O 5.149 -2.546 2.212; H 4.685 -1.685 2.079; H 4.924 -3.076 1.432; O -3.137 2.731 -0.947; H -2.899 1.866 -1.360; H -3.517 3.280 -1.649; O 5.057 2.127 1.445; H 4.491 2.785 1.913; H 5.004 2.367 0.507; O 1.570 -3.683 0.029; H 2.151 -2.889 -0.051; H 2.143 -4.463 0.059; O 0.728 3.338 2.222; H 0.148 3.465 2.988; H 0.912 2.345 2.184; O -3.912 2.162 1.601; H -4.827 1.849 1.657; H -3.789 2.444 0.663"}, {"species": "[La(H₃SiO₄)(OH)(H₂O)₆]⁺", "spin": "singlet", "coordination_number": 8, "shape": "square antiprismatic", "bonds_to_the_centre": [{"donor": "O of H₃SiO₄", "B3LYP-D4_lengths_Å": [2.407], "ωB97M-V_bond_orders": [0.5]}, {"donor": "OH", "B3LYP-D4_lengths_Å": [2.486], "ωB97M-V_bond_orders": [0.41]}, {"donor": "H₂O", "B3LYP-D4_lengths_Å": [2.66, 2.671, 2.672, 2.679, 2.68, 2.782], "ωB97M-V_bond_orders": [0.25, 0.23, 0.24, 0.23, 0.23, 0.19]}], "ωB97M-V_charges_e": {"La": 1.68, "H₃SiO₄": -0.77, "H₂O, on average": 0.11, "OH": -0.55}, "the_ligands'_movable_protons_are_on": {"O": 3}, "most_positive_proton": {"on": "O", "ωB97M-V_charge_e": 0.426, "B3LYP-D4_bond_length_Å": 0.97}, "ωB97M-V_levels_eV": {"highest filled": -10.276, "lowest empty": 0.313}, "ωB97M-V_dipole_D": 25.61, "ωB97M-V_SMD_solvation_energy_kJ_per_mol": -525.0, "B3LYP-D4_zero_point_energy_kJ_per_mol": 524.9, "symmetry_number": 0.5, "searched": {"relaxations by the learned potential": 440, "constitutions ranked by DFT": 61, "forms that DFT began to relax": 18}, "other_forms": [{"form": "[La(H₃SiO₄)(OH)(H₂O)₅]⁺", "spin": "singlet", "shape": "capped trigonal prismatic", "donors": {"O of H₃SiO₄": 1, "H₂O": 5, "OH": 1}, "the_ligands'_movable_protons_are_on": {"O": 3}, "free_energy_above_it_with_no_outer_waters_kJ_per_mol": {"ωB97M-V": 4.1, "PBE0-D3(BJ)": 5.0, "r²SCAN-D4": 10.2, "LC-ωPBE-D3(BJ)": 2.8}}, {"form": "[La(H₃SiO₄)(OH)(H₂O)₄]⁺", "spin": "singlet", "shape": "octahedral", "donors": {"O of H₃SiO₄": 1, "H₂O": 4, "OH": 1}, "the_ligands'_movable_protons_are_on": {"O": 3}, "free_energy_above_it_with_no_outer_waters_kJ_per_mol": {"ωB97M-V": 16.9, "PBE0-D3(BJ)": 15.8, "r²SCAN-D4": 25.8, "LC-ωPBE-D3(BJ)": 11.5}}], "B3LYP-D4_harmonic_wavenumbers_cm⁻¹": "58i 26 29 38 44 53 58 60 72 74 77 79 82 87 98 104 123 126 157 182 189 195 201 202 211 223 228 229 235 240 251 257 265 268 279 301 321 328 339 352 352 358 369 387 389 424 430 468 480 733 761 808 822 869 872 908 921 1008 1242 1566 1568 1568 1570 1580 1588 2814 3236 3439 3760 3760 3762 3762 3805 3813 3816 3818 3826 3839 3840 3841 3841", "B3LYP-D4_atoms_Å": "La 0.000 0.000 0.000; O 1.717 1.438 0.882; Si 3.296 1.317 0.736; O 3.864 -0.203 0.981; O 3.643 1.803 -0.835; O 4.205 2.231 1.776; O 0.350 -1.269 2.451; O -1.790 1.112 -1.643; O 1.404 0.805 -2.111; O -1.473 1.534 1.615; O -0.398 -1.791 -1.951; O -2.314 -1.246 0.523; O 1.812 -1.669 0.335; H 4.552 1.687 -1.150; H 4.109 3.193 1.716; H -0.347 -1.916 2.638; H 0.998 -1.735 1.856; H -1.537 1.196 -2.576; H -2.668 0.698 -1.655; H 2.277 1.172 -1.834; H 1.601 0.116 -2.763; H -0.960 2.205 2.094; H -2.185 2.027 1.177; H -0.154 -2.704 -1.732; H -1.304 -1.847 -2.293; H -2.342 -2.186 0.287; H -2.639 -1.205 1.436; H 3.151 -0.881 0.725; H 1.923 -2.416 -0.269", "its_clusters_with_outer_waters": [{"hydrogen_bonds_given_to_the_outer_waters": 12, "hydrogen_bonds_taken_from_them": 8, "ωB97M-V_charge_on_them_e": 0.18, "B3LYP-D4_bonds_to_the_centre_Å": {"O of H₃SiO₄": [2.439], "OH": [2.485], "H₂O": [2.687, 2.69, 2.711, 2.725, 2.725, 2.74]}, "ωB97M-V_chemical_potential_less_that_with_no_outer_waters_kJ_per_mol": -17.7}], "the_first_cluster's_B3LYP-D4_atoms_Å": "La 0.000 0.000 0.000; O 1.526 1.670 0.912; Si 3.119 1.633 1.036; O 3.666 0.137 1.482; O 3.720 1.990 -0.474; O 3.758 2.655 2.153; O -0.232 -0.633 2.601; O -0.937 1.201 -2.259; O 1.791 0.667 -1.963; O -1.781 1.731 1.089; O -0.253 -1.983 -1.799; O -2.383 -1.287 0.302; O 1.914 -1.500 0.511; H 4.689 1.858 -0.633; H 3.281 3.504 2.327; H -1.189 -0.598 2.821; H 0.029 -1.583 2.635; H -0.051 1.370 -2.627; H -1.339 0.497 -2.824; H 2.573 1.126 -1.578; H 2.117 -0.177 -2.352; H -1.261 2.421 1.565; H -2.296 2.171 0.374; H -0.576 -2.746 -1.265; H -0.981 -1.746 -2.420; H -2.150 -2.243 0.288; H -2.741 -1.090 1.193; H 3.038 -0.589 1.127; H 2.279 -1.894 -0.294; O 2.279 -1.908 -2.821; H 2.305 -2.105 -3.769; H 1.345 -2.072 -2.542; O -1.188 -3.749 0.100; H -0.521 -3.705 0.835; H -1.493 -4.667 0.050; O 0.495 1.305 4.463; H -0.111 1.185 5.209; H 0.302 0.552 3.857; O -3.105 2.449 -1.199; H -3.413 3.314 -1.510; H -2.303 2.231 -1.727; O 6.397 1.552 -0.797; H 6.458 0.758 -0.209; H 6.625 1.232 -1.683; O 2.264 4.870 2.760; H 2.240 5.566 2.086; H 1.397 4.398 2.677; O 0.646 -3.164 1.997; H 1.251 -2.589 1.402; H 1.219 -3.774 2.485; O -2.927 -0.096 2.714; H -3.615 0.126 3.358; H -2.694 0.734 2.230; O 0.094 3.211 2.457; H 0.122 2.682 3.287; H 0.672 2.658 1.841; O -4.113 -0.205 -1.563; H -3.926 0.752 -1.462; H -3.567 -0.630 -0.860; O -2.237 -0.910 -3.378; H -2.530 -1.053 -4.290; H -3.046 -0.702 -2.839; O 6.255 -0.510 0.998; H 6.277 -1.392 0.596; H 5.297 -0.339 1.197"}], "run_times": ["a search by a learned potential (OrbMol-v2, with a cheap continuum), with single points by B3LYP-D4 in C-PCM water in PySCF (33 atoms): 499 s on 16 vCPUs (AMD EPYC).", "relaxation of the likeliest forms by B3LYP-D4 in C-PCM water, in PySCF, 7 runs (30 to 33 atoms): 349 to 3,059 s each on 16 vCPUs (AMD EPYC).", "a search by a learned potential (OrbMol-v2, with a cheap continuum), with single points and forces by B3LYP-D4 in C-PCM water in PySCF, 3 runs (32 to 36 atoms): 867 to 991 s each on 16 vCPUs (AMD EPYC).", "a search by a learned potential (OrbMol-v2, with a cheap continuum and a closed-shell stand-in for the centre), with single points by B3LYP-D4 in C-PCM water in PySCF (33 atoms): 773 s on 16 vCPUs (AMD EPYC).", "a search by a learned potential (OrbMol-v2, with a cheap continuum and a closed-shell stand-in for the centre), with single points and forces by B3LYP-D4 in C-PCM water in PySCF, 3 runs (32 to 33 atoms): 532 to 1,565 s each on 16 vCPUs (AMD EPYC, Intel Xeon).", "a search by a learned potential (OrbMol-v2, with a cheap continuum), with single points by B3LYP-D4 in C-PCM water in PySCF (3 atoms): 18 s on 8 vCPUs (AMD EPYC).", "relaxation of the likeliest forms by B3LYP-D4 in C-PCM water, in PySCF (3 atoms): 17 s on 4 vCPUs (AMD EPYC).", "vibrations by B3LYP-D4 in C-PCM water, in PySCF (3 atoms): 5 s on 4 vCPUs (AMD EPYC).", "def2-TZVPD single points in PySCF, in four functionals in SMD water, and in ωB97M-V also in C-PCM and a vacuum, 7 runs (3 to 26 atoms): 11 to 1,380 s each on 4 vCPUs (AMD EPYC, Intel Xeon).", "def2-TZVPD single points in PySCF, in four functionals in SMD water, and in ωB97M-V also in C-PCM and a vacuum, 10 runs (27 to 33 atoms): 728 to 1,150 s each on 8 vCPUs (AMD EPYC, Intel Xeon).", "vibrations by B3LYP-D4 in C-PCM water, in PySCF, 5 runs (23 to 30 atoms): 777 to 1,512 s each on 16 vCPUs (AMD EPYC, Intel Xeon).", "vibrations by B3LYP-D4 in C-PCM water, in PySCF (33 atoms): 1,654 s on 32 vCPUs (AMD EPYC).", "a search of outer waters by a learned potential (OrbMol-v2, with a cheap continuum), 4 runs (65 to 69 atoms): 1,183 to 1,502 s each on 32 vCPUs (AMD EPYC).", "relaxation with outer waters by B3LYP-D4 in C-PCM water, in PySCF, 8 runs (65 to 69 atoms): 874 to 2,152 s each on 32 vCPUs (AMD EPYC, Intel Xeon).", "a search of outer waters by a learned potential (OrbMol-v2, with a cheap continuum), with a closed-shell stand-in for the centre, 4 runs (65 to 69 atoms): 1,094 to 2,276 s each on 32 vCPUs (AMD EPYC, Intel Xeon).", "def2-TZVPD single points in PySCF, in three functionals in SMD water, 4 runs (65 to 69 atoms): 1,295 to 1,523 s each on 32 vCPUs (AMD EPYC, Intel Xeon).", "vibrations with outer waters by B3LYP-D4 in C-PCM water, in PySCF, 8 runs (65 to 66 atoms): 2,372 to 4,229 s each on 32 vCPUs (AMD EPYC, Intel Xeon).", "a search for forms with more bound waters by a learned potential (OrbMol-v2, with a cheap continuum), with single points by B3LYP-D4 in C-PCM water in PySCF (32 atoms): 137 s on 8 vCPUs (AMD EPYC)."]}